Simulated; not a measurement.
{"conductor": "PtAl2 (fluorite)", "space_group": "Fm-3m (225)", "shape": "a free-standing wire along [100]", "atoms_in_the_bare_cut's_repeat": "Al12Pt6", "nominal_diameter_nm_at_r²SCAN's_lattice": 0.82, "series": ["The wires of PtAl2 (fluorite) along [100]", "Conductors' bare wires of about 0.8 nm in diameter"], "about": "The ballistic conductance counts the channels that are open along the current, with the atoms at rest. It's the most that this perfect periodic structure could pass, with ideal contacts, and isn't a resistivity: a real line conducts far less once it's longer than a mean free path, and roughness can scatter its surface's states most.", "method": "Plane-wave PAW DFT in VASP, in r²SCAN, PBEsol, RPBE and PBEsol+SOC, at 450 eV, with the datasets Al and Pt, about 11 Å of vacuum and no dipole correction. The structure is r²SCAN's, and in PBEsol and RPBE it's scaled evenly to that method's own bulk volume, without being relaxed again. PBEsol+SOC adds spin–orbit coupling to PBEsol's converged potential, without further self-consistency. The self-consistent run, which gives the work function, has a Gaussian smearing of 0.06 eV, and k-points that span 60 Å or more. In its fixed potential we took the bands and their slopes at 32 k-points in r²SCAN, on a mesh that is 4 times as fine near the Fermi level. Our own script then continued each level linearly across its cell of that mesh, found the chemical potential at 300 K, and averaged the number of open channels over the electrons' energies. The bulk's values are calculated likewise, along the same direction. The nominal diameter and cross-section are those of a cylinder that holds the conductor's atoms at the bulk's mean volume for an atom. The excess energy is at 0 K, over as much of the bulk crystal as its atoms make. 1 fΩ m² is 10⁻¹⁵ Ω m², and one quantum is 77.5 µS.", "structure_found_by": "Of the round cuts of about this diameter through the crystal, we took the one that breaks the fewest bonds for its girth and keeps near the formula, by a count of bonds and not by DFT. It keeps r²SCAN's bulk lattice along its axis, in the shortest repeat. PBEsol relaxed all its atoms, both as cut and from a shaken start with no symmetry. The shaken one ended no lower, to within 7 meV, so r²SCAN then relaxed the other. Longer repeats and other packings weren't searched, so it needn't be the lowest form, and a real wire might reconstruct or break up. r²SCAN's relaxation has 0.1 eV of smearing, and k-points that span 80 Å or more. With those it also tried a start with parallel moments and one with mixed signs. No moment of 0.1 μB stayed that lowers the cell by 3 meV, so the final runs start with no spin. r²SCAN was also searched again with its final run's settings, from parallel and mixed moments, and the lowest settled state is taken if it's over 3 meV lower, in that method alone and with no further relaxation.", "tests": "Our sums gave free electrons' exact conductance within 1% in one, two and three dimensions, but they can miscount at a node or a small gap, usually upwards, unless the mesh there is very fine. Several metals' bulk conductances are within about 1% of those that a second code, our DFT code, gave by another method, and CoSi's and CuAl2's within 3%. A finer mesh moved most tested bulks' by at most about 1%. In six wires, of Cu, Ru, Mo, NiAl, CoSi and NbAs, a cutoff of 600 eV, 5 Å more vacuum or denser k-points in the self-consistent run moved r²SCAN's conductance by at most 1.3%, its excess energy by 0.2% and its work function by 0.09 eV (2%). Two other settings matter more. ", "lab_check": "The conductance hasn't been checked against measurements. The work functions missed our check, on 24 clean faces of ten elements, in films of 1.5 nm or more, against Derry, Kern and Worth's recommended values (as arXiv:1902.07811 quotes them). On average r²SCAN's were 0.28 eV (5.9%) off, PBEsol's 0.20 eV (4.2%) and RPBE's 0.41 eV (8.7%), mostly too low, where our mark was 5%. Their changes between faces were 38 to 43% off, against a mark of 35%, though about 89% had the right sign.", "results": {"r²SCAN": {"ballistic_conductance_along": {"[100]": {"in_quanta_of_2e2_over_h": 3.91, "per_area_of_the_cross_section_per_fOhm_m2": 0.581, "the_bulk's_per_fOhm_m2": 0.921, "over_the_bulk's": 0.63, "quanta_with_the_chemical_potential_shifted_by_eV": {"-0.2": 3.22, "-0.1": 3.74, "+0.1": 3.5, "+0.2": 2.21}, "conductivity_over_the_bulk's_if_all_states_had_one_lifetime": 0.379}}, "density_of_states_at_the_chemical_potential_per_eV_and_atom_of_the_conductor": 0.331, "the_bulk's_density_of_states": 0.376, "work_function_eV": 4.3, "excess_energy_eV_per_atom": 0.895, "excess_energy_per_nominal_surface_J_m2": 1.71}, "PBEsol": {"lengths_scaled_by": 0.9993, "ballistic_conductance_along": {"[100]": {"in_quanta_of_2e2_over_h": 3.96, "per_area_of_the_cross_section_per_fOhm_m2": 0.589, "the_bulk's_per_fOhm_m2": 0.922, "over_the_bulk's": 0.638, "quanta_with_the_chemical_potential_shifted_by_eV": {"-0.2": 2.99, "-0.1": 3.73, "+0.1": 3.58, "+0.2": 2.01}, "conductivity_over_the_bulk's_if_all_states_had_one_lifetime": 0.386}}, "density_of_states_at_the_chemical_potential_per_eV_and_atom_of_the_conductor": 0.354, "the_bulk's_density_of_states": 0.392, "work_function_eV": 4.31, "excess_energy_eV_per_atom": 0.909, "excess_energy_per_nominal_surface_J_m2": 1.74}, "RPBE": {"lengths_scaled_by": 1.0129, "ballistic_conductance_along": {"[100]": {"in_quanta_of_2e2_over_h": 3.96, "per_area_of_the_cross_section_per_fOhm_m2": 0.573, "the_bulk's_per_fOhm_m2": 0.899, "over_the_bulk's": 0.638, "quanta_with_the_chemical_potential_shifted_by_eV": {"-0.2": 3.26, "-0.1": 3.83, "+0.1": 3.58, "+0.2": 2.39}, "conductivity_over_the_bulk's_if_all_states_had_one_lifetime": 0.384}}, "density_of_states_at_the_chemical_potential_per_eV_and_atom_of_the_conductor": 0.363, "the_bulk's_density_of_states": 0.403, "work_function_eV": 4.17, "excess_energy_eV_per_atom": 0.738, "excess_energy_per_nominal_surface_J_m2": 1.37}, "PBEsol+SOC": {"lengths_scaled_by": 0.9993, "ballistic_conductance_along": {"[100]": {"in_quanta_of_2e2_over_h": 2.55, "per_area_of_the_cross_section_per_fOhm_m2": 0.378, "the_bulk's_per_fOhm_m2": 0.869, "over_the_bulk's": 0.435, "quanta_with_the_chemical_potential_shifted_by_eV": {"-0.2": 2.95, "-0.1": 3.09, "+0.1": 3.62, "+0.2": 2.15}, "conductivity_over_the_bulk's_if_all_states_had_one_lifetime": 0.277}}, "density_of_states_at_the_chemical_potential_per_eV_and_atom_of_the_conductor": 0.299, "the_bulk's_density_of_states": 0.395}}, "agreement_on_the_conductance_per_area": {"[100]": {"range_across_methods_as_percent_of_their_mean": 40, "it_is": "below the bulk's in every method"}}, "inside_the_wire": {"about": "In r²SCAN. The shares of the conductance along [100] weigh each state by its projections on the atoms' spheres, which favour d orbitals.", "a_bond_joins_atoms_of_the_ideal_cut_within_A": 3.07, "percent_of_the_bulk's_bonds_lost": 31, "mean_change_in_a_bond's_length_percent": -2.3, "widest_distance_across_between_nuclei_A": 7.1, "percent_of_atoms_that_lost_a_bond": 83, "percent_of_the_conductance_on_those": 83}, "structure_in_r²SCAN": {"repeat_A": [[5.9, 0.0, 0.0]], "currents'_directions": {"[100]": [1.0, 0.0, 0.0]}, "atoms_A": [["Pt", 0.0, 3.396, 8.097], ["Al", 4.398, 5.54, 8.097], ["Al", 1.502, 5.54, 8.097], ["Al", 4.402, 3.651, 6.03], ["Al", 4.402, 3.651, 10.164], ["Al", 1.498, 3.651, 10.164], ["Al", 1.498, 3.651, 6.03], ["Pt", 2.95, 5.655, 6.057], ["Pt", 2.95, 5.655, 10.138], ["Al", 1.596, 1.556, 8.097], ["Al", 4.304, 1.556, 8.097], ["Pt", 2.95, 1.656, 10.108], ["Pt", 0.0, 7.552, 8.097], ["Pt", 2.95, 1.656, 6.087], ["Al", 4.552, 7.446, 6.009], ["Al", 1.348, 7.446, 6.009], ["Al", 4.552, 7.446, 10.186], ["Al", 1.348, 7.446, 10.186]]}, "run_times": ["r²SCAN relaxation of a bulk crystal, in VASP, 2 runs (3 atoms): 27 to 54 s each on 16 vCPUs (Intel Xeon).", "r²SCAN bands of a bulk crystal, in VASP (3 atoms): 103 s on 32 vCPUs (Intel Xeon).", "PBEsol relaxation of a bulk crystal, in VASP, 2 runs (3 atoms): 10 to 24 s each on 16 vCPUs (Intel Xeon).", "PBEsol bands of a bulk crystal, in VASP (3 atoms): 41 s on 32 vCPUs (AMD EPYC).", "RPBE relaxation of a bulk crystal, in VASP, 2 runs (3 atoms): 9 to 19 s each on 16 vCPUs (AMD EPYC, Intel Xeon).", "RPBE bands of a bulk crystal, in VASP (3 atoms): 67 s on 32 vCPUs (AMD EPYC).", "PBEsol bands with spin–orbit coupling of a bulk crystal, in VASP (3 atoms): 295 s on 32 vCPUs (Intel Xeon).", "PBEsol relaxation of a wire, in VASP, 2 runs (18 atoms): 141 to 362 s each on 32 vCPUs (Intel Xeon).", "r²SCAN relaxation of a wire, in VASP (18 atoms): 333 s on 32 vCPUs (Intel Xeon).", "r²SCAN single point of a wire, in VASP, 4 runs (18 atoms): 419 to 1,996 s each on 32 vCPUs (AMD EPYC, Intel Xeon).", "r²SCAN bands of a wire, in VASP (18 atoms): 655 s on 32 vCPUs (AMD EPYC).", "r²SCAN single point of a bulk crystal, in VASP (3 atoms): 79 s on 16 vCPUs (AMD EPYC).", "PBEsol bands of a wire, in VASP (18 atoms): 601 s on 32 vCPUs (Intel Xeon).", "PBEsol single point of a bulk crystal, in VASP (3 atoms): 28 s on 16 vCPUs (AMD EPYC).", "RPBE bands of a wire, in VASP (18 atoms): 267 s on 32 vCPUs (Intel Xeon).", "RPBE single point of a bulk crystal, in VASP (3 atoms): 34 s on 16 vCPUs (Intel Xeon).", "PBEsol bands with spin–orbit coupling of a wire, in VASP (18 atoms): 1,057 s on 32 vCPUs (Intel Xeon)."]}